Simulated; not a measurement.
{"material": "amorphous Sn₇₅W₁₃In₁₂ oxide", "nominal_atomic_percent": {"In": 3.91, "O": 67.43, "Sn": 24.43, "W": 4.23}, "how_its_cells_were_made": "The learned potential PET-MAD-S 1.6 cooled 6 melts of about 99 atoms (starting temperature 3400 to 3800 K) at 76 to 83 K/ps, with its pressure corrected to DFT's, to 45% of their starting temperature, and then to 300 K in a few ps. VASP, in r²SCAN+rVV10 without spin, then relaxed each glass's atoms and volume at 0 K. Springs kept the hot anions from pairing. So fast a quench leaves more disorder than a real glass has, and the composition may really crystallise or unmix.", "cell": "Number 1 of 6. One cell's values scatter about the glass's.", "atoms_in_the_cell": {"In": 4, "O": 66, "Sn": 24, "W": 4}, "structure": {"method": "A learned potential's quench, last relaxed in r²SCAN+rVV10 by our DFT code.", "cubic_cell_side_angstrom": 10.823, "positions_angstrom": {"In": [[5.55, 8.26, 0.37], [6.98, 8.69, 4.17], [2.68, 6.06, 0.89], [7.25, 5.77, 6.03]], "O": [[8.62, 10.13, 7.6], [3.14, 0.49, 9.46], [9.48, 6.75, 6.2], [0.98, 6.3, 8.12], [4.94, 1.16, 2.73], [1.55, 7.07, 5.5], [5.13, 9.25, 3.43], [3.34, 2.63, 0.39], [9.88, 8.0, 8.46], [4.13, 3.45, 8.42], [8.61, 2.05, 7.49], [0.64, 8.88, 3.31], [1.46, 7.76, 0.37], [4.22, 6.48, 4.25], [1.45, 9.22, 8.78], [0.12, 0.9, 4.01], [2.32, 1.54, 3.01], [0.36, 2.29, 6.41], [5.75, 6.99, 9.33], [6.1, 4.04, 5.99], [3.38, 5.27, 10.0], [3.54, 6.73, 7.69], [10.15, 6.64, 3.63], [5.57, 1.76, 5.15], [7.91, 0.27, 0.11], [1.31, 3.42, 8.9], [6.72, 6.56, 1.19], [9.3, 8.03, 1.52], [3.22, 3.66, 4.03], [10.13, 9.71, 10.24], [6.98, 6.61, 4.07], [2.05, 6.66, 2.93], [0.48, 9.25, 6.46], [2.76, 9.58, 1.82], [7.51, 9.98, 2.41], [7.65, 8.41, 10.46], [8.2, 1.29, 5.14], [4.31, 7.28, 1.73], [3.17, 1.48, 5.82], [5.75, 1.39, 7.74], [8.95, 9.33, 4.62], [3.93, 8.5, 9.82], [7.95, 5.94, 8.05], [5.79, 1.97, 10.7], [5.33, 10.31, 0.41], [5.92, 3.86, 3.07], [6.67, 4.4, 10.15], [9.48, 5.8, 9.99], [9.98, 10.62, 1.88], [0.62, 2.72, 0.82], [2.82, 9.85, 4.49], [8.46, 4.24, 4.87], [9.54, 3.09, 9.63], [6.12, 7.5, 6.68], [1.31, 0.19, 0.45], [2.86, 4.35, 6.34], [6.2, 10.11, 5.61], [0.23, 1.07, 8.74], [5.9, 9.67, 8.47], [7.8, 1.81, 2.7], [10.14, 4.47, 7.45], [4.26, 4.66, 1.52], [3.75, 9.1, 7.04], [8.99, 4.27, 1.89], [0.77, 4.16, 4.32], [0.59, 5.45, 1.27]], "Sn": [[2.39, 9.49, 10.56], [10.21, 4.14, 0.33], [7.45, 6.18, 10.13], [9.01, 0.3, 3.56], [3.37, 8.28, 3.3], [4.83, 3.81, 10.34], [5.61, 5.82, 2.73], [1.19, 10.75, 2.49], [1.69, 1.86, 10.2], [9.85, 4.71, 3.57], [3.84, 2.8, 2.37], [6.5, 0.79, 1.47], [2.04, 8.07, 7.23], [4.52, 0.07, 4.63], [10.53, 8.12, 4.99], [1.55, 2.25, 4.8], [2.55, 4.91, 8.24], [7.32, 0.49, 6.79], [10.47, 9.99, 8.22], [0.26, 7.37, 1.94], [2.49, 5.46, 4.63], [7.05, 2.87, 4.36], [5.12, 0.48, 9.46], [4.55, 2.86, 6.56]], "W": [[10.19, 2.68, 7.94], [9.84, 6.3, 8.01], [8.82, 9.56, 0.56], [5.05, 8.1, 7.97]]}}, "density": {"method": "The volume that VASP's r²SCAN+rVV10 gave after the learned potential's quench.", "known_error": "It was 4% from the measured density (root mean square) in 45 oxide glasses and dense films.", "g_per_cm3": 6.68}, "thermal_conductivity": {"method": "Calculated by the harmonic theory of Allen and Feldman, in r²SCAN+rVV10 without spin, by our plane-wave PAW DFT code. That relaxed the cell's atoms again at its volume, to 0.003 eV/Å, and found its force constants by perturbation theory, at 500 eV and Γ. They were interpolated to 4×4×4 wavevectors, with the long-ranged forces of the Born charges. A mode's diffusivity sums its couplings to the others by the heat flux, and we gave that sum's delta function a Gaussian's standard deviation of 1.1 meV, which is four spacings of the lower half of the modes. The modes have Bose–Einstein statistics, and the structure is frozen at every temperature. Anharmonicity, the long free paths of sound waves, any electrons' heat and a film's interfaces are left out.", "known_error": "It usually reads low, and it failed its check on films. For about 55 bulk oxide glasses at room temperature, it gave a median 0.8 of the measured value, and 0.65 to 1.1 for eight in ten. About a quarter of those were measured as diffusivities, which we multiplied by our own heat capacities. For 19 oxide and nitride films the median was 0.8 too, but that range was 0.5 to 1.6, and it predicted the changes between one laboratory's films no better than assuming none. In–Zn and In–Ga–Zn oxides read 0.45 to 0.75, and no oxide of Hf or Zr could be checked. Other temperatures are nearly unchecked, and the cold values can be much lower still, as Si₃N₄'s was at 100 K.", "at_300_k_w_per_m_k": 0.751, "along_x_y_and_z_at_300_k_w_per_m_k": [0.725, 0.815, 0.713], "by_temperature_w_per_m_k": {"100 K": 0.401, "150 K": 0.538, "200 K": 0.634, "250 K": 0.702, "300 K": 0.751, "400 K": 0.812, "500 K": 0.846, "600 K": 0.866}}, "dielectric_response": {"method": "Perturbation theory in r²SCAN+rVV10 by our DFT code, on a shifted 2×2×2 mesh, with the ions' part from the harmonic modes at Γ. One soft mode can dominate that part in a cell.", "known_error": "These weren't themselves checked against measurements. In 356 oxide cells both constants were a median 2% above those of a method in VASP, whose static constant erred by about 25% against measured oxides. That one was 1.6 to 1.8 times too high for five of nine films with much La or Zr, and only 0.4 to 0.6 of the four highest measured constants, those of Nb₂O₅, SrTa₂O₆, LaLuO₃ and a bismuth borate.", "electronic_dielectric_constant": 4.34, "static_dielectric_constant": 15.5, "mean_born_charges_e": {"In": 3.37, "O": -2.14, "Sn": 4.25, "W": 6.51}}, "run_times": ["r²SCAN+rVV10 relaxation, perturbation theory with a field and Allen–Feldman sums in our DFT code (98 atoms): 528 s on 16 vCPUs (AMD EPYC)."]}